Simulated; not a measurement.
{"formula": "RhIn3", "space_group": "P4_2/mnm", "property": "Seebeck coefficient against doping and temperature", "of": {"carriers": "electrons"}, "method": {"name": "Boltzmann equation at a constant relaxation time, on r²SCAN's bands with spin–orbit coupling", "program": "The DFT code and BoltzTraP2 26.3.1", "known_error": "In our tests on six undoped semimetals at 300 K, it had the wrong sign in four, and missed the measured coefficients by 9 to 177 μV/K. In later tests with the DFT code on ScAs and WSi₂, whose bands overlap by over 1 eV, it had the right signs, and missed their small coefficients by up to 7 μV/K. Our only test on a doped crystal whose bands overlap by over 0.1 eV in r²SCAN was Cu₃SbSe₄, which is really a semiconductor, and there it missed measured coefficients by up to 340 μV/K."}, "notes": ["Each mass is that of one parabolic band with as many electrons and the same conductivity or Seebeck coefficient. Those are of the electrons alone, and count the undoped crystal's own among them.", "The values without an axis are for grains of all orientations side by side.", "While one sign of carrier conducts, the coefficient depends on how the relaxation time changes with energy, and not on its length. The second set of values has scattering in proportion to the density of states, which in doped crystals missed measurements by more, nearly always falling short, and sometimes had the wrong sign. Among undoped semimetals it had the measured sign in CoSi, NbP, NbAs, TaAs and ScAs, but on r²SCAN's bands not in Fe₂VAl.", "Doping only moves the Fermi level in the static crystal's bands, which is crude at 10²¹ per cm³. Phonon drag and polarons are left out, and whether the crystal can be so doped or so heated isn't calculated."], "caution": "Some of these results are doubtful; see the notes after them.", "structure": {"cell": {"a": 7.027, "c": 7.189}, "sites": [["Rh", "4f", 0.1561, 0.1561, 0], ["In", "4c", 0, 0.5, 0], ["In", "8j", 0.3485, 0.3485, 0.2579]], "relaxed_in": "r²SCAN", "starting_structure": "a calculated one from the Materials Project"}, "values": {"net_doping_per_cm3": [1e+18, 1e+19, 1e+20, 1e+21], "seebeck_coefficient_microvolt_per_K": {"300 K": [-2, -2, -2, 1], "600 K": [-6, -6, -6, -7], "900 K": [-16, -16, -16, -20]}, "seebeck_coefficient_with_scattering_by_density_of_states_microvolt_per_K": {"300 K": [-10, -10, -8, 5], "600 K": [-16, -15, -13, 9], "900 K": [-19, -19, -16, 5]}, "seebeck_coefficient_by_axis_microvolt_per_K": {"a": {"300 K": [-10, -10, -10, -6], "600 K": [-21, -21, -20, -17], "900 K": [-33, -33, -32, -31]}, "c": {"300 K": [9, 9, 10, 14], "600 K": [13, 13, 14, 11], "900 K": [7, 7, 7, 0]}}, "conductivity_over_relaxation_time_1e18_per_ohm_m_s": {"300 K": [130, 130, 130, 130], "600 K": [130, 130, 130, 130], "900 K": [130, 130, 130, 130]}, "conductivity_over_relaxation_time_by_axis_1e18_per_ohm_m_s": {"a": {"300 K": [110, 110, 110, 130], "600 K": [110, 110, 110, 130], "900 K": [110, 110, 110, 130]}, "c": {"300 K": [160, 160, 160, 130], "600 K": [160, 160, 160, 140], "900 K": [160, 160, 150, 150]}}, "undoped_seebeck_coefficient_microvolt_per_K": {"300 K": -2, "600 K": -6, "900 K": -16}, "undoped_seebeck_coefficient_with_scattering_by_density_of_states_microvolt_per_K": {"300 K": -10, "600 K": -16, "900 K": -19}, "undoped_seebeck_coefficient_by_axis_microvolt_per_K": {"a": {"300 K": -10, "600 K": -21, "900 K": -33}, "c": {"300 K": 9, "600 K": 13, "900 K": 7}}, "undoped_conductivity_over_relaxation_time_1e18_per_ohm_m_s": {"300 K": 130, "600 K": 130, "900 K": 130}, "undoped_conductivity_over_relaxation_time_by_axis_1e18_per_ohm_m_s": {"a": {"300 K": 110, "600 K": 110, "900 K": 110}, "c": {"300 K": 160, "600 K": 160, "900 K": 160}}, "undoped_carriers_of_each_sign_per_cm3": {"300 K": 7.6e+20, "600 K": 8.1e+20, "900 K": 9.2e+20}, "fermi_level_above_the_conduction_band_bottom_eV": {"300 K": [0.4, 0.41, 0.42, 0.53], "600 K": [0.41, 0.41, 0.42, 0.52], "900 K": [0.41, 0.41, 0.42, 0.51]}, "conductivity_mass_in_electron_masses": {"300 K": [0.32, 0.32, 0.33, 0.38], "600 K": [0.34, 0.34, 0.34, 0.4], "900 K": [0.37, 0.37, 0.37, 0.43]}, "seebeck_mass_in_electron_masses": {"300 K": [0.75, 0.75, 0.75, 0.72], "600 K": [0.77, 0.77, 0.78, 0.86], "900 K": [0.85, 0.85, 0.86, 0.97]}, "highest_power_factor_over_relaxation_time_1e10_W_per_m_K2_s": {"300 K": 0.065, "600 K": 0.71, "900 K": 5.3}, "doping_at_that_power_factor_per_cm3": {"300 K": 1e+17, "600 K": 1e+21, "900 K": 1e+21}, "seebeck_coefficient_at_that_power_factor_microvolt_per_K": {"300 K": -2, "600 K": -7, "900 K": -20}, "overlap_of_these_bands_eV": 0.76}, "ground_state": {"method": "r²SCAN", "program": "dft", "energy_above_hull_meV_per_atom": 0, "magnetic_order": "none"}, "notes_on_the_results": {"notes": ["The undoped crystal's own electrons and holes change the coefficient by 10 μV/K or more up to 10²¹ per cm³ at 300 K, up to 10²¹ at 600 K and up to 10²¹ at 900 K, and the second set's often at heavier doping and lower temperature too. Those values, of which some even have their sign reversed, hang on the overlap, and on giving electrons and holes the same relaxation time. HSE06 gives these bands no gap.", "The bands have an overlap of 0.76 eV, against an overlap of 0.80 eV without spin–orbit coupling. A narrow gap or an overlap can change much with the method, and these results with it.", "Within 0.3 eV of their bottom, the conduction bands have minima at a point near k = (0.08, 0, 0) (4 valleys) and at Γ (one valley, 0.25 eV higher). Here k is in the reciprocal axes of the conventional cell. Valleys with a barrier of under 15 meV between them count as one.", "BoltzTraP2 interpolated the bands from 603 k-points that symmetry leaves distinct, and misses further points in and around the overlap by about 3 meV.", "If the real crystal has a gap, even HSE06 may leave it too narrow or closed, since the structure was relaxed without one, which can move the bonds that set it.", "The undoped values hang on the overlap, and the coefficient above all on the assumption that electrons and holes have the same relaxation time.", "The highest power factor is sought among the dopings of 10¹⁷ to 10²¹ per cm³ that give the coefficient the carriers' own sign, and leave the Fermi level within 0.5 eV of the overlap. At 300, 600 and 900 K it is still rising at one of those limits. At 300, 600 and 900 K its coefficient is under 100 μV/K in size, so the carriers' own conduction of heat would leave a poor thermoelectric.", "The remaining notes are on the crystal's structure and ground state.", "Learned potentials relaxed some other structures of this formula and put them higher, and DFT didn't calculate them, so one may still be lower."]}, "run_times": {"this_property": ["r²SCAN+SOC single point with band energies, 6 runs (16 atoms, 150 k-points): from 32 s (bands at 20 k-points) to 2.0 min (bands at 126 k-points) on 16 vCPUs, summing to 8.6 min.", "BoltzTraP2, band interpolation and Boltzmann transport (16 atoms, 18 bands, 603 irreducible k-points): 9 s on 4 vCPUs (AMD EPYC).", "BoltzTraP2, band interpolation and search for valleys (16 atoms, 18 bands, 603 irreducible k-points): 10 s on 4 vCPUs (AMD EPYC).", "Together these used 2.3 vCPU-hours."]}}